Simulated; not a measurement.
{"material": "amorphous Ti₀.₈Be₀.₂O₁.₁N₀.₄₇ on GaN", "family": "amorphous insulators on GaN and silicon carbide", "design": {"channel": "GaN", "host": "Ti", "guest": "Be", "share": 0.2, "nitrogen": 0.3}, "what": "one periodic stack of amorphous Ti₀.₈Be₀.₂O₁.₁N₀.₄₇ and GaN(0001), with two interfaces", "formula": "Be9Ga120Ti37H18N144O56", "method": "Quenched from the melt with the learned potential PET-MAD, and partly relaxed in r²SCAN with the channel's inner planes held. The barriers use this stack's line-up, HSE06 edges for the channel, and dielectric-dependent PBE0 edges for the vibrating glass. The channel is two mirrored halves, whose backs are capped with hydrogen and face each other across a gap.", "check_against_measurements": {"summary": "Barriers for holes were compared with 18 photoemission values from three groups, mostly of simple oxides on GaN. A change of insulator within one group's values was 0.63 eV off, against 1.03 eV for predicting no change, but among the metal oxides alone it was hardly better than predicting no change. Barriers for electrons failed the same check (1.6 eV off, no better than no change), and oxynitrides, the interface's own dipole and the other properties are unchecked.", "properties": {"barrier for holes": {"bar": "missed, with an error in a change of 0.63 eV, where 0.5 was allowed and predicting no change gives 1.03", "least_change_taken_as_resolved": "0.65 eV"}}, "failed": {"barrier for electrons": "an error in a change of 1.63 eV, against a bar of 0.50 and 1.60 for predicting no change"}}, "known_limit": "Against 12 measured cases on GaN and SiC, ten of this method's conduction edges were within about 0.8 eV, as often high as low. MgO's was about 3 eV too low, and that of an oxide of Al and Ti 1.5 eV too high. So a change in the barrier for electrons between insulators was no better than predicting none.", "caveats": ["By our own rule, a cell is partly crystallised if its cations' strongest Bragg peak is over half a perfect crystal's. Glassy ones have 0.15 to 0.4 of it, and some lie between.", "The hybrid's gaps of these glasses can miss those of real films by about 2 eV either way. Silica's is 9.9 eV against a measured 8.9 (Afanas'ev and Stesmans, 2000), and MgO's barriers on GaN are 2.3 eV for holes and 0.1 for electrons, against a measured 1.2 and 2.8 (Supardan and colleagues, 2019)."], "against_photoemission": "This very pair wasn't compared. In the check's TiO₂ on GaN, the insulator's conduction edge over the channel's valence edge is 0.53 eV above one group's measured value, and the barrier for holes is 0.34 eV above one group's measured value. Nitrogen moves the valence edge, and this design may miss by another amount.", "quench_ps": 13.8, "partly_crystallised": false, "strongest_bragg_peak_of_the_cations": 0.272, "barriers_ev": {"electrons": -0.01, "holes": 0.095}, "r2scan_gap_at_one_k_point_ev": 2.121, "largest_force_left_ev_angstrom": 0.102, "structure_from_learned_potential": {"lattice_angstrom": [[9.567, 5.524, 0.0], [-9.567, 5.524, 0.0], [0.0, 0.0, 45.031]], "sites_fractional": [["Ga", 0.0008, 0.4975, 0.6214], ["Ga", 0.1642, 0.841, 0.6257], ["Ga", 0.9932, 0.9985, 0.622], ["Ga", 0.1762, 0.318, 0.6253], ["Ga", 0.33, 0.6649, 0.6216], ["Ga", 0.3243, 0.1753, 0.6235], ["Ga", 0.5016, 0.5008, 0.6229], ["Ga", 0.6644, 0.83, 0.623], ["Ga", 0.4982, 0.0011, 0.6242], ["Ga", 0.6653, 0.328, 0.6219], ["Ga", 0.8307, 0.6587, 0.6211], ["Ga", 0.8285, 0.1611, 0.6248], ["N", 0.1652, 0.6726, 0.6092], ["N", 0.3314, 0.006, 0.6107], ["N", 0.1559, 0.1545, 0.6052], ["N", 0.3309, 0.4965, 0.6098], ["N", 0.4987, 0.8328, 0.6094], ["N", 0.4998, 0.3333, 0.6091], ["N", 0.6658, 0.6652, 0.6083], ["N", 0.8276, 0.9961, 0.6083], ["N", 0.6645, 0.1617, 0.608], ["N", 0.8327, 0.4938, 0.6072], ["N", 0.9956, 0.8308, 0.6099], ["N", 0.0049, 0.3274, 0.6119], ["Ga", 0.1664, 0.6684, 0.5656], ["Ga", 0.333, 0.0011, 0.5665], ["Ga", 0.1656, 0.1655, 0.5638], ["Ga", 0.3325, 0.4988, 0.5658], ["Ga", 0.5005, 0.8341, 0.5657], ["Ga", 0.4999, 0.333, 0.5655], ["Ga", 0.6663, 0.6666, 0.5651], ["Ga", 0.8329, 0.9998, 0.5654], ["Ga", 0.6665, 0.1656, 0.5653], ["Ga", 0.8331, 0.4989, 0.5646], ["Ga", 0.0004, 0.8338, 0.5658], ["Ga", 0.0009, 0.3312, 0.5667], ["N", 0.0, 0.5, 0.5512], ["N", 0.1667, 0.8333, 0.5512], ["N", 0.0, 0.0, 0.5512], ["N", 0.1667, 0.3333, 0.5512], ["N", 0.3333, 0.6667, 0.5512], ["N", 0.3333, 0.1667, 0.5512], ["N", 0.5, 0.5, 0.5512], ["N", 0.6667, 0.8333, 0.5512], ["N", 0.5, 0.0, 0.5512], ["N", 0.6667, 0.3333, 0.5512], ["N", 0.8333, 0.6667, 0.5512], ["N", 0.8333, 0.1667, 0.5512], ["Ga", 0.0, 0.5, 0.5077], ["Ga", 0.1667, 0.8333, 0.5077], ["Ga", 0.0, 0.0, 0.5077], ["Ga", 0.1667, 0.3333, 0.5077], ["Ga", 0.3333, 0.6667, 0.5077], ["Ga", 0.3333, 0.1667, 0.5077], ["Ga", 0.5, 0.5, 0.5077], ["Ga", 0.6667, 0.8333, 0.5077], ["Ga", 0.5, 0.0, 0.5077], ["Ga", 0.6667, 0.3333, 0.5077], ["Ga", 0.8333, 0.6667, 0.5077], ["Ga", 0.8333, 0.1667, 0.5077], ["N", 0.1667, 0.6667, 0.4935], ["N", 0.3333, 1.0, 0.4935], ["N", 0.1667, 0.1667, 0.4935], ["N", 0.3333, 0.5, 0.4935], ["N", 0.5, 0.8333, 0.4935], ["N", 0.5, 0.3333, 0.4935], ["N", 0.6667, 0.6667, 0.4935], ["N", 0.8333, 1.0, 0.4935], ["N", 0.6667, 0.1667, 0.4935], ["N", 0.8333, 0.5, 0.4935], ["N", 0.0, 0.8333, 0.4935], ["N", 1.0, 0.3333, 0.4935], ["Ga", 0.1667, 0.6667, 0.45], ["Ga", 0.3333, 1.0, 0.45], ["Ga", 0.1667, 0.1667, 0.45], ["Ga", 0.3333, 0.5, 0.45], ["Ga", 0.5, 0.8333, 0.45], ["Ga", 0.5, 0.3333, 0.45], ["Ga", 0.6667, 0.6667, 0.45], ["Ga", 0.8333, 1.0, 0.45], ["Ga", 0.6667, 0.1667, 0.45], ["Ga", 0.8333, 0.5, 0.45], ["Ga", 0.0, 0.8333, 0.45], ["Ga", 1.0, 0.3333, 0.45], ["N", 0.0, 0.5, 0.4358], ["N", 0.1667, 0.8333, 0.4358], ["N", 0.0, 0.0, 0.4358], ["N", 0.1667, 0.3333, 0.4358], ["N", 0.3333, 0.6667, 0.4358], ["N", 0.3333, 0.1667, 0.4358], ["N", 0.5, 0.5, 0.4358], ["N", 0.6667, 0.8333, 0.4358], ["N", 0.5, 0.0, 0.4358], ["N", 0.6667, 0.3333, 0.4358], ["N", 0.8333, 0.6667, 0.4358], ["N", 0.8333, 0.1667, 0.4358], ["Ga", 0.0, 0.5, 0.3924], ["Ga", 0.1667, 0.8333, 0.3924], ["Ga", 0.0, 0.0, 0.3924], ["Ga", 0.1667, 0.3333, 0.3924], ["Ga", 0.3333, 0.6667, 0.3924], ["Ga", 0.3333, 0.1667, 0.3924], ["Ga", 0.5, 0.5, 0.3924], ["Ga", 0.6667, 0.8333, 0.3924], ["Ga", 0.5, 0.0, 0.3924], ["Ga", 0.6667, 0.3333, 0.3924], ["Ga", 0.8333, 0.6667, 0.3924], ["Ga", 0.8333, 0.1667, 0.3924], ["N", 0.1667, 0.6667, 0.3782], ["N", 0.3333, 1.0, 0.3782], ["N", 0.1667, 0.1667, 0.3782], ["N", 0.3333, 0.5, 0.3782], ["N", 0.5, 0.8333, 0.3782], ["N", 0.5, 0.3333, 0.3782], ["N", 0.6667, 0.6667, 0.3782], ["N", 0.8333, 1.0, 0.3782], ["N", 0.6667, 0.1667, 0.3782], ["N", 0.8333, 0.5, 0.3782], ["N", 0.0, 0.8333, 0.3782], ["N", 1.0, 0.3333, 0.3782], ["H", 0.3333, 1.0, 0.3555], ["H", 0.1667, 0.1667, 0.3555], ["H", 0.3333, 0.5, 0.3555], ["H", 0.5, 0.8333, 0.3555], ["H", 0.6667, 0.6667, 0.3555], ["H", 0.6667, 0.1667, 0.3555], ["H", 0.8333, 0.5, 0.3555], ["H", 0.0, 0.8333, 0.3555], ["H", 1.0, 0.3333, 0.3555], ["Ga", 0.9942, 0.4978, 0.999], ["Ga", 0.164, 0.8363, 0.9997], ["Ga", 0.9949, 0.9991, 0.0003], ["Ga", 0.1637, 0.3323, 0.999], ["Ga", 0.3276, 0.6655, 0.9981], ["Ga", 0.3288, 0.166, 0.999], ["Ga", 0.4933, 0.4981, 0.0014], ["Ga", 0.6594, 0.8323, 0.0015], ["Ga", 0.4967, 0.001, 0.0019], ["Ga", 0.666, 0.3349, 0.0013], ["Ga", 0.8281, 0.6689, 0.9996], ["Ga", 0.8293, 0.1675, 0.0014], ["N", 0.1613, 0.6669, 0.0133], ["N", 0.3298, 0.001, 0.0143], ["N", 0.1628, 0.1653, 0.014], ["N", 0.3251, 0.499, 0.0147], ["N", 0.4925, 0.8318, 0.0148], ["N", 0.4965, 0.3316, 0.0142], ["N", 0.6608, 0.6662, 0.0146], ["N", 0.8282, 0.9986, 0.0146], ["N", 0.6644, 0.1678, 0.0157], ["N", 0.8306, 0.5035, 0.0139], ["N", 0.9969, 0.8342, 0.014], ["N", 0.9982, 0.3336, 0.0141], ["Ga", 0.1664, 0.6667, 0.0569], ["Ga", 0.3326, 0.0001, 0.0577], ["Ga", 0.1666, 0.1669, 0.0573], ["Ga", 0.3317, 0.5, 0.0576], ["Ga", 0.4984, 0.8325, 0.0578], ["Ga", 0.4994, 0.3328, 0.0576], ["Ga", 0.6662, 0.6665, 0.0578], ["Ga", 0.833, 0.9998, 0.0579], ["Ga", 0.6667, 0.1669, 0.0584], ["Ga", 0.8336, 0.5009, 0.0574], ["Ga", 0.9999, 0.8334, 0.0574], ["Ga", 0.0008, 0.334, 0.0574], ["N", 0.0, 0.5, 0.0719], ["N", 0.1667, 0.8333, 0.0719], ["N", 0.0, 0.0, 0.0719], ["N", 0.1667, 0.3333, 0.0719], ["N", 0.3333, 0.6667, 0.0719], ["N", 0.3333, 0.1667, 0.0719], ["N", 0.5, 0.5, 0.0719], ["N", 0.6667, 0.8333, 0.0719], ["N", 0.5, 0.0, 0.0719], ["N", 0.6667, 0.3333, 0.0719], ["N", 0.8333, 0.6667, 0.0719], ["N", 0.8333, 0.1667, 0.0719], ["Ga", 0.0, 0.5, 0.1153], ["Ga", 0.1667, 0.8333, 0.1153], ["Ga", 0.0, 0.0, 0.1153], ["Ga", 0.1667, 0.3333, 0.1153], ["Ga", 0.3333, 0.6667, 0.1153], ["Ga", 0.3333, 0.1667, 0.1153], ["Ga", 0.5, 0.5, 0.1153], ["Ga", 0.6667, 0.8333, 0.1153], ["Ga", 0.5, 0.0, 0.1153], ["Ga", 0.6667, 0.3333, 0.1153], ["Ga", 0.8333, 0.6667, 0.1153], ["Ga", 0.8333, 0.1667, 0.1153], ["N", 0.1667, 0.6667, 0.1296], ["N", 0.3333, 1.0, 0.1296], ["N", 0.1667, 0.1667, 0.1296], ["N", 0.3333, 0.5, 0.1296], ["N", 0.5, 0.8333, 0.1296], ["N", 0.5, 0.3333, 0.1296], ["N", 0.6667, 0.6667, 0.1296], ["N", 0.8333, 1.0, 0.1296], ["N", 0.6667, 0.1667, 0.1296], ["N", 0.8333, 0.5, 0.1296], ["N", 0.0, 0.8333, 0.1296], ["N", 1.0, 0.3333, 0.1296], ["Ga", 0.1667, 0.6667, 0.173], ["Ga", 0.3333, 1.0, 0.173], ["Ga", 0.1667, 0.1667, 0.173], ["Ga", 0.3333, 0.5, 0.173], ["Ga", 0.5, 0.8333, 0.173], ["Ga", 0.5, 0.3333, 0.173], ["Ga", 0.6667, 0.6667, 0.173], ["Ga", 0.8333, 1.0, 0.173], ["Ga", 0.6667, 0.1667, 0.173], ["Ga", 0.8333, 0.5, 0.173], ["Ga", 0.0, 0.8333, 0.173], ["Ga", 1.0, 0.3333, 0.173], ["N", 0.0, 0.5, 0.1872], ["N", 0.1667, 0.8333, 0.1872], ["N", 0.0, 0.0, 0.1872], ["N", 0.1667, 0.3333, 0.1872], ["N", 0.3333, 0.6667, 0.1872], ["N", 0.3333, 0.1667, 0.1872], ["N", 0.5, 0.5, 0.1872], ["N", 0.6667, 0.8333, 0.1872], ["N", 0.5, 0.0, 0.1872], ["N", 0.6667, 0.3333, 0.1872], ["N", 0.8333, 0.6667, 0.1872], ["N", 0.8333, 0.1667, 0.1872], ["Ga", 0.0, 0.5, 0.2307], ["Ga", 0.1667, 0.8333, 0.2307], ["Ga", 0.0, 0.0, 0.2307], ["Ga", 0.1667, 0.3333, 0.2307], ["Ga", 0.3333, 0.6667, 0.2307], ["Ga", 0.3333, 0.1667, 0.2307], ["Ga", 0.5, 0.5, 0.2307], ["Ga", 0.6667, 0.8333, 0.2307], ["Ga", 0.5, 0.0, 0.2307], ["Ga", 0.6667, 0.3333, 0.2307], ["Ga", 0.8333, 0.6667, 0.2307], ["Ga", 0.8333, 0.1667, 0.2307], ["N", 0.1667, 0.6667, 0.2449], ["N", 0.3333, 1.0, 0.2449], ["N", 0.1667, 0.1667, 0.2449], ["N", 0.3333, 0.5, 0.2449], ["N", 0.5, 0.8333, 0.2449], ["N", 0.5, 0.3333, 0.2449], ["N", 0.6667, 0.6667, 0.2449], ["N", 0.8333, 1.0, 0.2449], ["N", 0.6667, 0.1667, 0.2449], ["N", 0.8333, 0.5, 0.2449], ["N", 0.0, 0.8333, 0.2449], ["N", 1.0, 0.3333, 0.2449], ["H", 0.3333, 1.0, 0.2676], ["H", 0.1667, 0.1667, 0.2676], ["H", 0.3333, 0.5, 0.2676], ["H", 0.5, 0.8333, 0.2676], ["H", 0.6667, 0.6667, 0.2676], ["H", 0.6667, 0.1667, 0.2676], ["H", 0.8333, 0.5, 0.2676], ["H", 0.0, 0.8333, 0.2676], ["H", 1.0, 0.3333, 0.2676], ["O", 0.1691, 0.0513, 0.7081], ["Ti", 0.6681, 0.1633, 0.6857], ["O", 0.1285, 0.0986, 0.7776], ["N", 0.4567, 0.4915, 0.9606], ["N", 0.9347, 0.8201, 0.8159], ["Ti", 0.0398, 0.2227, 0.7846], ["N", 0.4416, 0.5493, 0.8508], ["Ti", 0.1532, 0.6672, 0.943], ["N", 0.2642, 0.2508, 0.6577], ["O", 0.3579, 0.028, 0.9115], ["Ti", 0.8258, 0.3337, 0.7537], ["O", 0.7796, 0.47, 0.8169], ["O", 0.8478, 0.451, 0.899], ["N", 0.6896, 0.4923, 0.7087], ["Ti", 0.5007, 0.04, 0.8852], ["Ti", 0.0328, 0.8329, 0.7061], ["Ti", 0.5415, 0.3336, 0.7305], ["N", 0.8305, 0.1696, 0.9588], ["O", 0.0036, 0.5206, 0.6621], ["Ti", 0.96, 0.9002, 0.7792], ["O", 0.5865, 0.4818, 0.7599], ["N", 0.6428, 0.1848, 0.9107], ["Ti", 0.6095, 0.414, 0.796], ["Ti", 0.8485, 0.8312, 0.9324], ["O", 0.1733, 0.3785, 0.8103], ["N", 0.7841, 0.8285, 0.7626], ["Be", 0.1827, 0.4677, 0.7389], ["Ti", 0.3023, 0.165, 0.8049], ["Ti", 0.5123, 0.2034, 0.938], ["O", 0.9938, 0.0337, 0.664], ["Ti", 0.1545, 0.6208, 0.6885], ["O", 0.5579, 0.9119, 0.9057], ["Ti", 0.6513, 0.0006, 0.9404], ["O", 0.819, 0.7056, 0.9599], ["Be", 0.2802, 0.4391, 0.7831], ["O", 0.6485, 0.2855, 0.7683], ["O", 0.8903, 0.0976, 0.8636], ["N", 0.4828, 0.9915, 0.6672], ["O", 0.3211, 0.6825, 0.6625], ["O", 0.5102, 0.5079, 0.6647], ["O", 0.1171, 0.7215, 0.8011], ["N", 0.3819, 0.1947, 0.7624], ["O", 0.6888, 0.5264, 0.8674], ["O", 0.6838, 0.8169, 0.6647], ["O", 0.392, 0.0617, 0.8071], ["O", 0.7676, 0.0065, 0.7226], ["Ti", 0.6469, 0.3442, 0.8846], ["Ti", 0.8196, 0.6289, 0.8352], ["Be", 0.981, 0.5918, 0.887], ["O", 0.8684, 0.8154, 0.7019], ["Ti", 0.3807, 0.7478, 0.7758], ["N", 0.3908, 0.3251, 0.7126], ["Ti", 0.2496, 0.4633, 0.8486], ["N", 0.6869, 0.3114, 0.6633], ["Be", 0.4911, 0.5384, 0.8169], ["O", 0.0485, 0.8302, 0.7498], ["O", 0.5242, 0.0324, 0.9609], ["O", 0.1814, 0.5797, 0.8539], ["O", 0.5072, 0.127, 0.7202], ["O", 0.1432, 0.3012, 0.8696], ["O", 0.608, 0.9895, 0.8541], ["O", 0.9381, 0.5169, 0.7623], ["Ti", 0.7245, 0.943, 0.878], ["Ti", 0.5348, 0.5437, 0.8861], ["O", 0.592, 0.0292, 0.7878], ["N", 0.8978, 0.0326, 0.8001], ["Ti", 0.9413, 0.977, 0.8359], ["O", 0.6776, 0.3268, 0.9598], ["N", 0.3693, 0.7778, 0.8154], ["O", 0.1511, 0.294, 0.9571], ["O", 0.6354, 0.8421, 0.9599], ["Be", 0.1703, 0.1732, 0.8725], ["O", 0.9797, 0.0003, 0.9584], ["Ti", 0.481, 0.9631, 0.824], ["O", 0.1509, 0.4821, 0.7072], ["Ti", 0.3411, 0.9864, 0.6933], ["O", 0.8093, 0.6188, 0.6613], ["N", 0.3276, 0.1594, 0.9563], ["O", 0.5453, 0.1921, 0.8597], ["Ti", 0.1967, 0.0075, 0.929], ["N", 0.3717, 0.499, 0.9094], ["O", 0.332, 0.9063, 0.857], ["Be", 0.4026, 0.8248, 0.6782], ["O", 0.1178, 0.6615, 0.9053], ["N", 0.4302, 0.3446, 0.8136], ["O", 0.5569, 0.8178, 0.7606], ["O", 0.0133, 0.6545, 0.7079], ["O", 0.4228, 0.5776, 0.7864], ["N", 0.9859, 0.4932, 0.9565], ["Ti", 0.6718, 0.6313, 0.6887], ["N", 0.3204, 0.6686, 0.9555], ["Ti", 0.4643, 0.0723, 0.7653], ["Ti", 0.8488, 0.3496, 0.934], ["Ti", 0.3416, 0.3483, 0.9342], ["O", 0.6523, 0.5998, 0.8092], ["O", 0.6413, 0.7049, 0.9099], ["O", 0.8021, 0.3167, 0.7131], ["Ti", 0.818, 0.4743, 0.6847], ["O", 0.0029, 0.8663, 0.9138], ["O", 0.2139, 0.604, 0.7586], ["O", 0.1621, 0.8916, 0.6669], ["Ti", 0.816, 0.9766, 0.6848], ["N", 0.2972, 0.8169, 0.7051], ["O", 0.5806, 0.6586, 0.7202], ["O", 0.8183, 0.9926, 0.9166], ["O", 0.3378, 0.8861, 0.7611], ["N", 0.5118, 0.3464, 0.9101], ["N", 0.1933, 0.3403, 0.7545], ["Ti", 0.2489, 0.2068, 0.7387], ["O", 0.7734, 0.8367, 0.8578], ["O", 0.1659, 0.8395, 0.9577], ["N", 0.8852, 0.2117, 0.7656], ["O", 0.9603, 0.2791, 0.9101], ["O", 0.9895, 0.6641, 0.8563], ["N", 0.7878, 0.113, 0.666], ["Be", 0.9883, 0.2365, 0.8795], ["Ti", 0.4673, 0.6422, 0.9386], ["Ti", 0.7464, 0.984, 0.7644], ["O", 0.1473, 0.0959, 0.8417], ["Ti", 0.0911, 0.6875, 0.7629], ["O", 0.1811, 0.146, 0.9065], ["Ti", 0.193, 0.7386, 0.8404], ["Be", 0.1471, 0.1118, 0.6762], ["Ti", 0.9758, 0.163, 0.9393], ["Ti", 0.6065, 0.6689, 0.7596], ["Be", 0.3886, 0.3681, 0.6783]]}, "structure_after_r2scan": {"lattice_angstrom": [[9.567, 5.524, 0.0], [-9.567, 5.524, 0.0], [0.0, 0.0, 45.031]], "sites_fractional": [["Ga", 0.0035, 0.4971, 0.621], ["Ga", 0.1663, 0.8431, 0.6253], ["Ga", 0.9966, 0.9997, 0.6219], ["Ga", 0.1798, 0.319, 0.6256], ["Ga", 0.3321, 0.6663, 0.6217], ["Ga", 0.3277, 0.1763, 0.6234], ["Ga", 0.5046, 0.5025, 0.6236], ["Ga", 0.6676, 0.8299, 0.6232], ["Ga", 0.4996, 0.0015, 0.6243], ["Ga", 0.6677, 0.3282, 0.6223], ["Ga", 0.8321, 0.6589, 0.6207], ["Ga", 0.8304, 0.1606, 0.6248], ["N", 0.1674, 0.6735, 0.6092], ["N", 0.334, 0.0069, 0.6103], ["N", 0.1592, 0.156, 0.6052], ["N", 0.3336, 0.4978, 0.6101], ["N", 0.5016, 0.8334, 0.6097], ["N", 0.5027, 0.3351, 0.6092], ["N", 0.6675, 0.6654, 0.6082], ["N", 0.8302, 0.9961, 0.6084], ["N", 0.6666, 0.1619, 0.6081], ["N", 0.835, 0.4938, 0.6072], ["N", 0.9969, 0.8313, 0.6096], ["N", 0.0069, 0.3268, 0.6116], ["Ga", 0.1667, 0.6686, 0.5656], ["Ga", 0.3334, 0.0014, 0.5664], ["Ga", 0.1657, 0.1656, 0.5638], ["Ga", 0.3329, 0.4989, 0.566], ["Ga", 0.501, 0.8343, 0.5659], ["Ga", 0.5004, 0.3334, 0.5657], ["Ga", 0.6663, 0.6666, 0.5652], ["Ga", 0.833, 0.9998, 0.5655], ["Ga", 0.6667, 0.1657, 0.5655], ["Ga", 0.8332, 0.4987, 0.5647], ["Ga", 0.0004, 0.8338, 0.5657], ["Ga", 0.0011, 0.3309, 0.5668], ["N", 0.0, 0.5, 0.5512], ["N", 0.1667, 0.8333, 0.5512], ["N", 0.0, 0.0, 0.5512], ["N", 0.1667, 0.3333, 0.5512], ["N", 0.3333, 0.6667, 0.5512], ["N", 0.3333, 0.1667, 0.5512], ["N", 0.5, 0.5, 0.5512], ["N", 0.6667, 0.8333, 0.5512], ["N", 0.5, 0.0, 0.5512], ["N", 0.6667, 0.3333, 0.5512], ["N", 0.8333, 0.6667, 0.5512], ["N", 0.8333, 0.1667, 0.5512], ["Ga", 0.0, 0.5, 0.5077], ["Ga", 0.1667, 0.8333, 0.5077], ["Ga", 0.0, 0.0, 0.5077], ["Ga", 0.1667, 0.3333, 0.5077], ["Ga", 0.3333, 0.6667, 0.5077], ["Ga", 0.3333, 0.1667, 0.5077], ["Ga", 0.5, 0.5, 0.5077], ["Ga", 0.6667, 0.8333, 0.5077], ["Ga", 0.5, 0.0, 0.5077], ["Ga", 0.6667, 0.3333, 0.5077], ["Ga", 0.8333, 0.6667, 0.5077], ["Ga", 0.8333, 0.1667, 0.5077], ["N", 0.1667, 0.6667, 0.4935], ["N", 0.3333, 1.0, 0.4935], ["N", 0.1667, 0.1667, 0.4935], ["N", 0.3333, 0.5, 0.4935], ["N", 0.5, 0.8333, 0.4935], ["N", 0.5, 0.3333, 0.4935], ["N", 0.6667, 0.6667, 0.4935], ["N", 0.8333, 1.0, 0.4935], ["N", 0.6667, 0.1667, 0.4935], ["N", 0.8333, 0.5, 0.4935], ["N", 0.0, 0.8333, 0.4935], ["N", 1.0, 0.3333, 0.4935], ["Ga", 0.1667, 0.6667, 0.45], ["Ga", 0.3333, 1.0, 0.45], ["Ga", 0.1667, 0.1667, 0.45], ["Ga", 0.3333, 0.5, 0.45], ["Ga", 0.5, 0.8333, 0.45], ["Ga", 0.5, 0.3333, 0.45], ["Ga", 0.6667, 0.6667, 0.45], ["Ga", 0.8333, 1.0, 0.45], ["Ga", 0.6667, 0.1667, 0.45], ["Ga", 0.8333, 0.5, 0.45], ["Ga", 0.0, 0.8333, 0.45], ["Ga", 1.0, 0.3333, 0.45], ["N", 0.0, 0.5, 0.4358], ["N", 0.1667, 0.8333, 0.4358], ["N", 0.0, 0.0, 0.4358], ["N", 0.1667, 0.3333, 0.4358], ["N", 0.3333, 0.6667, 0.4358], ["N", 0.3333, 0.1667, 0.4358], ["N", 0.5, 0.5, 0.4358], ["N", 0.6667, 0.8333, 0.4358], ["N", 0.5, 0.0, 0.4358], ["N", 0.6667, 0.3333, 0.4358], ["N", 0.8333, 0.6667, 0.4358], ["N", 0.8333, 0.1667, 0.4358], ["Ga", 0.0, 0.5, 0.3924], ["Ga", 0.1667, 0.8333, 0.3924], ["Ga", 0.0, 0.0, 0.3924], ["Ga", 0.1667, 0.3333, 0.3924], ["Ga", 0.3333, 0.6667, 0.3924], ["Ga", 0.3333, 0.1667, 0.3924], ["Ga", 0.5, 0.5, 0.3924], ["Ga", 0.6667, 0.8333, 0.3924], ["Ga", 0.5, 0.0, 0.3924], ["Ga", 0.6667, 0.3333, 0.3924], ["Ga", 0.8333, 0.6667, 0.3924], ["Ga", 0.8333, 0.1667, 0.3924], ["N", 0.1667, 0.6667, 0.3782], ["N", 0.3333, 1.0, 0.3782], ["N", 0.1667, 0.1667, 0.3782], ["N", 0.3333, 0.5, 0.3782], ["N", 0.5, 0.8333, 0.3782], ["N", 0.5, 0.3333, 0.3782], ["N", 0.6667, 0.6667, 0.3782], ["N", 0.8333, 1.0, 0.3782], ["N", 0.6667, 0.1667, 0.3782], ["N", 0.8333, 0.5, 0.3782], ["N", 0.0, 0.8333, 0.3782], ["N", 1.0, 0.3333, 0.3782], ["H", 0.3333, 1.0, 0.3555], ["H", 0.1667, 0.1667, 0.3555], ["H", 0.3333, 0.5, 0.3555], ["H", 0.5, 0.8333, 0.3555], ["H", 0.6667, 0.6667, 0.3555], ["H", 0.6667, 0.1667, 0.3555], ["H", 0.8333, 0.5, 0.3555], ["H", 0.0, 0.8333, 0.3555], ["H", 1.0, 0.3333, 0.3555], ["Ga", 0.9988, 0.5001, 0.9991], ["Ga", 0.1687, 0.8387, 0.9997], ["Ga", 0.9993, 0.0013, 0.0004], ["Ga", 0.1686, 0.3341, 0.9987], ["Ga", 0.3333, 0.6678, 0.9979], ["Ga", 0.3344, 0.1684, 0.9988], ["Ga", 0.4977, 0.5004, 0.0009], ["Ga", 0.6643, 0.8348, 0.0015], ["Ga", 0.5018, 0.0035, 0.0015], ["Ga", 0.671, 0.3373, 0.0012], ["Ga", 0.833, 0.6717, 0.9995], ["Ga", 0.834, 0.1701, 0.0014], ["N", 0.1664, 0.6694, 0.0132], ["N", 0.3348, 0.0031, 0.0142], ["N", 0.1678, 0.1675, 0.0138], ["N", 0.3297, 0.5007, 0.0144], ["N", 0.4975, 0.8345, 0.0146], ["N", 0.5015, 0.3343, 0.014], ["N", 0.6652, 0.6684, 0.0145], ["N", 0.8327, 0.001, 0.0147], ["N", 0.6688, 0.1704, 0.0156], ["N", 0.8351, 0.506, 0.0139], ["N", 0.0016, 0.8365, 0.0141], ["N", 0.0032, 0.3358, 0.0141], ["Ga", 0.1671, 0.667, 0.0569], ["Ga", 0.3333, 0.0005, 0.0575], ["Ga", 0.1672, 0.1672, 0.0573], ["Ga", 0.3321, 0.5001, 0.0574], ["Ga", 0.4989, 0.8329, 0.0577], ["Ga", 0.4999, 0.3331, 0.0575], ["Ga", 0.6665, 0.6667, 0.0577], ["Ga", 0.8334, 0.0001, 0.0579], ["Ga", 0.6671, 0.1671, 0.0583], ["Ga", 0.834, 0.5012, 0.0574], ["Ga", 0.0004, 0.8337, 0.0575], ["Ga", 0.0013, 0.3342, 0.0574], ["N", 0.0, 0.5, 0.0719], ["N", 0.1667, 0.8333, 0.0719], ["N", 0.0, 0.0, 0.0719], ["N", 0.1667, 0.3333, 0.0719], ["N", 0.3333, 0.6667, 0.0719], ["N", 0.3333, 0.1667, 0.0719], ["N", 0.5, 0.5, 0.0719], ["N", 0.6667, 0.8333, 0.0719], ["N", 0.5, 0.0, 0.0719], ["N", 0.6667, 0.3333, 0.0719], ["N", 0.8333, 0.6667, 0.0719], ["N", 0.8333, 0.1667, 0.0719], ["Ga", 0.0, 0.5, 0.1153], ["Ga", 0.1667, 0.8333, 0.1153], ["Ga", 0.0, 0.0, 0.1153], ["Ga", 0.1667, 0.3333, 0.1153], ["Ga", 0.3333, 0.6667, 0.1153], ["Ga", 0.3333, 0.1667, 0.1153], ["Ga", 0.5, 0.5, 0.1153], ["Ga", 0.6667, 0.8333, 0.1153], ["Ga", 0.5, 0.0, 0.1153], ["Ga", 0.6667, 0.3333, 0.1153], ["Ga", 0.8333, 0.6667, 0.1153], ["Ga", 0.8333, 0.1667, 0.1153], ["N", 0.1667, 0.6667, 0.1296], ["N", 0.3333, 1.0, 0.1296], ["N", 0.1667, 0.1667, 0.1296], ["N", 0.3333, 0.5, 0.1296], ["N", 0.5, 0.8333, 0.1296], ["N", 0.5, 0.3333, 0.1296], ["N", 0.6667, 0.6667, 0.1296], ["N", 0.8333, 1.0, 0.1296], ["N", 0.6667, 0.1667, 0.1296], ["N", 0.8333, 0.5, 0.1296], ["N", 0.0, 0.8333, 0.1296], ["N", 1.0, 0.3333, 0.1296], ["Ga", 0.1667, 0.6667, 0.173], ["Ga", 0.3333, 1.0, 0.173], ["Ga", 0.1667, 0.1667, 0.173], ["Ga", 0.3333, 0.5, 0.173], ["Ga", 0.5, 0.8333, 0.173], ["Ga", 0.5, 0.3333, 0.173], ["Ga", 0.6667, 0.6667, 0.173], ["Ga", 0.8333, 1.0, 0.173], ["Ga", 0.6667, 0.1667, 0.173], ["Ga", 0.8333, 0.5, 0.173], ["Ga", 0.0, 0.8333, 0.173], ["Ga", 1.0, 0.3333, 0.173], ["N", 0.0, 0.5, 0.1872], ["N", 0.1667, 0.8333, 0.1872], ["N", 0.0, 0.0, 0.1872], ["N", 0.1667, 0.3333, 0.1872], ["N", 0.3333, 0.6667, 0.1872], ["N", 0.3333, 0.1667, 0.1872], ["N", 0.5, 0.5, 0.1872], ["N", 0.6667, 0.8333, 0.1872], ["N", 0.5, 0.0, 0.1872], ["N", 0.6667, 0.3333, 0.1872], ["N", 0.8333, 0.6667, 0.1872], ["N", 0.8333, 0.1667, 0.1872], ["Ga", 0.0, 0.5, 0.2307], ["Ga", 0.1667, 0.8333, 0.2307], ["Ga", 0.0, 0.0, 0.2307], ["Ga", 0.1667, 0.3333, 0.2307], ["Ga", 0.3333, 0.6667, 0.2307], ["Ga", 0.3333, 0.1667, 0.2307], ["Ga", 0.5, 0.5, 0.2307], ["Ga", 0.6667, 0.8333, 0.2307], ["Ga", 0.5, 0.0, 0.2307], ["Ga", 0.6667, 0.3333, 0.2307], ["Ga", 0.8333, 0.6667, 0.2307], ["Ga", 0.8333, 0.1667, 0.2307], ["N", 0.1667, 0.6667, 0.2449], ["N", 0.3333, 1.0, 0.2449], ["N", 0.1667, 0.1667, 0.2449], ["N", 0.3333, 0.5, 0.2449], ["N", 0.5, 0.8333, 0.2449], ["N", 0.5, 0.3333, 0.2449], ["N", 0.6667, 0.6667, 0.2449], ["N", 0.8333, 1.0, 0.2449], ["N", 0.6667, 0.1667, 0.2449], ["N", 0.8333, 0.5, 0.2449], ["N", 0.0, 0.8333, 0.2449], ["N", 1.0, 0.3333, 0.2449], ["H", 0.3333, 1.0, 0.2676], ["H", 0.1667, 0.1667, 0.2676], ["H", 0.3333, 0.5, 0.2676], ["H", 0.5, 0.8333, 0.2676], ["H", 0.6667, 0.6667, 0.2676], ["H", 0.6667, 0.1667, 0.2676], ["H", 0.8333, 0.5, 0.2676], ["H", 0.0, 0.8333, 0.2676], ["H", 1.0, 0.3333, 0.2676], ["O", 0.1868, 0.0566, 0.7077], ["Ti", 0.6733, 0.1646, 0.6859], ["O", 0.1533, 0.106, 0.7764], ["N", 0.4673, 0.4951, 0.9599], ["N", 0.9604, 0.8264, 0.8168], ["Ti", 0.0705, 0.235, 0.784], ["N", 0.4621, 0.5488, 0.8506], ["Ti", 0.1638, 0.6712, 0.9435], ["N", 0.2715, 0.2538, 0.6579], ["O", 0.3702, 0.0309, 0.9116], ["Ti", 0.8552, 0.3433, 0.7531], ["O", 0.8129, 0.484, 0.8152], ["O", 0.8598, 0.4526, 0.8988], ["N", 0.7084, 0.5033, 0.7093], ["Ti", 0.5145, 0.0413, 0.8863], ["Ti", 0.0462, 0.8329, 0.7056], ["Ti", 0.57, 0.3373, 0.7302], ["N", 0.8392, 0.1739, 0.9588], ["O", 0.0082, 0.5104, 0.6617], ["Ti", 0.9944, 0.9049, 0.7796], ["O", 0.6097, 0.4851, 0.7597], ["N", 0.6558, 0.1886, 0.9107], ["Ti", 0.6397, 0.4195, 0.7953], ["Ti", 0.8611, 0.8366, 0.9324], ["O", 0.1945, 0.3934, 0.8097], ["N", 0.8231, 0.8343, 0.7609], ["Be", 0.2078, 0.475, 0.739], ["Ti", 0.3254, 0.1757, 0.8044], ["Ti", 0.5238, 0.2078, 0.938], ["O", 0.0031, 0.0395, 0.6637], ["Ti", 0.1574, 0.6211, 0.6878], ["O", 0.5714, 0.9152, 0.9056], ["Ti", 0.6626, 0.0038, 0.9405], ["O", 0.8319, 0.7107, 0.9599], ["Be", 0.294, 0.4727, 0.7816], ["O", 0.6767, 0.2952, 0.7678], ["O", 0.91, 0.106, 0.8634], ["N", 0.4824, 0.9938, 0.6671], ["O", 0.3236, 0.6863, 0.6626], ["O", 0.5167, 0.5128, 0.6653], ["O", 0.1388, 0.7247, 0.8021], ["N", 0.4059, 0.2004, 0.7623], ["O", 0.7047, 0.5266, 0.8664], ["O", 0.6932, 0.8172, 0.6646], ["O", 0.3894, 0.051, 0.8063], ["O", 0.7922, 0.0093, 0.7225], ["Ti", 0.6591, 0.345, 0.8838], ["Ti", 0.8438, 0.6368, 0.835], ["Be", 0.9945, 0.5924, 0.8874], ["O", 0.8823, 0.8176, 0.7008], ["Ti", 0.4202, 0.7555, 0.7796], ["N", 0.4171, 0.3217, 0.7112], ["Ti", 0.2712, 0.4714, 0.8485], ["N", 0.6859, 0.3094, 0.6637], ["Be", 0.5158, 0.5386, 0.8167], ["O", 0.0763, 0.8285, 0.7497], ["O", 0.5347, 0.0349, 0.9607], ["O", 0.2066, 0.5895, 0.8558], ["O", 0.5191, 0.1196, 0.7212], ["O", 0.1612, 0.3099, 0.8696], ["O", 0.6269, 0.9974, 0.8545], ["O", 0.9852, 0.5249, 0.759], ["Ti", 0.7442, 0.9523, 0.8773], ["Ti", 0.5551, 0.5471, 0.886], ["O", 0.6, 0.0384, 0.7893], ["N", 0.9281, 0.0378, 0.7993], ["Ti", 0.9628, 0.9843, 0.8359], ["O", 0.6876, 0.3309, 0.9598], ["N", 0.3945, 0.7872, 0.8177], ["O", 0.1608, 0.2969, 0.9569], ["O", 0.6456, 0.8452, 0.9599], ["Be", 0.1903, 0.1838, 0.8721], ["O", 0.9863, 0.0047, 0.9588], ["Ti", 0.4973, 0.9765, 0.8255], ["O", 0.1613, 0.4927, 0.7092], ["Ti", 0.3478, 0.9953, 0.694], ["O", 0.8094, 0.6155, 0.6605], ["N", 0.3415, 0.1648, 0.9562], ["O", 0.5588, 0.1913, 0.8593], ["Ti", 0.2109, 0.0126, 0.9287], ["N", 0.3861, 0.5029, 0.9086], ["O", 0.3468, 0.9112, 0.8584], ["Be", 0.3994, 0.8289, 0.6783], ["O", 0.1304, 0.6645, 0.9058], ["N", 0.4651, 0.3487, 0.8144], ["O", 0.603, 0.8313, 0.7671], ["O", 0.0102, 0.6524, 0.7038], ["O", 0.4518, 0.5845, 0.7879], ["N", 0.9956, 0.4977, 0.9568], ["Ti", 0.6803, 0.6384, 0.6897], ["N", 0.3311, 0.671, 0.9553], ["Ti", 0.476, 0.0671, 0.7656], ["Ti", 0.8596, 0.3542, 0.934], ["Ti", 0.3527, 0.3513, 0.933], ["O", 0.6783, 0.609, 0.8081], ["O", 0.6573, 0.7079, 0.9099], ["O", 0.8057, 0.317, 0.7132], ["Ti", 0.8253, 0.4791, 0.6838], ["O", 0.0179, 0.875, 0.914], ["O", 0.2546, 0.5991, 0.763], ["O", 0.1666, 0.9004, 0.6657], ["Ti", 0.8275, 0.9791, 0.6842], ["N", 0.2885, 0.8198, 0.7048], ["O", 0.5995, 0.6661, 0.7229], ["O", 0.832, 0.9981, 0.9167], ["O", 0.3541, 0.8733, 0.7614], ["N", 0.5246, 0.3505, 0.9093], ["N", 0.2207, 0.3481, 0.7542], ["Ti", 0.2741, 0.2147, 0.7385], ["O", 0.7926, 0.845, 0.8575], ["O", 0.1769, 0.8437, 0.9579], ["N", 0.9122, 0.2182, 0.7657], ["O", 0.9725, 0.2831, 0.9099], ["O", 0.0075, 0.6665, 0.857], ["N", 0.7897, 0.1111, 0.6659], ["Be", 0.0066, 0.2454, 0.8794], ["Ti", 0.4783, 0.645, 0.938], ["Ti", 0.7861, 0.988, 0.7641], ["O", 0.1664, 0.1069, 0.8414], ["Ti", 0.1368, 0.7031, 0.764], ["O", 0.2025, 0.1548, 0.9059], ["Ti", 0.212, 0.7439, 0.842], ["Be", 0.1569, 0.1119, 0.676], ["Ti", 0.985, 0.1678, 0.9396], ["Ti", 0.6397, 0.6738, 0.7623], ["Be", 0.4005, 0.3689, 0.6781]]}, "definitions": "The barrier for holes is the channel's valence edge less the insulator's, and that for electrons is the insulator's conduction edge less the channel's. By our own rule, the glass's valence edge passes over one filled level for every 20 anions, which in oxides usually puts it 0.2 to 0.7 eV under the highest, and with nitrogen can put it further. Its conduction edge passes over up to as many empty levels that are spread over fewer than ten atoms.", "run_times": ["r²SCAN and HSE06 on the channel's crystal (4 atoms): 11 s on 16 vCPUs (Intel Xeon).", "melt, quench and vibrations of the glass with PET-MAD, 6 runs (113 atoms): 1,085 to 2,674 s each on 4 vCPUs (AMD EPYC, Intel Xeon).", "r²SCAN relaxation of the glass in the DFT code, 6 runs (113 atoms): 223 to 890 s each on 16 vCPUs (AMD EPYC, Intel Xeon).", "levels of the glass in the DFT code, once with HSE06 and twice with dielectric-dependent PBE0, 6 runs (113 atoms): 370 to 786 s each on 16 vCPUs (AMD EPYC, Intel Xeon).", "melt and quench of the insulator on the channel with PET-MAD, 10 runs (294 atoms): 917 to 1,589 s each on 16 vCPUs (AMD EPYC, Intel Xeon).", "r²SCAN relaxation of the stack in the DFT code, 10 runs (384 atoms): 327 to 1,769 s each on 16 vCPUs (Intel Xeon)."]}